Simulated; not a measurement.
{"series": "Interstitial Co at the perfect screw dislocation (glide set) in diamond-cubic elements", "what_changes": "the host", "about": "These values are gathered from the members' own records, and the series may have further members that aren't given here. A pair of members is compared in the methods that have both. The methods disagree on it if two put it in opposite orders, each by more than any stated margin, and it's otherwise too close to tell if one is within that margin. Signs are counted likewise. A percentage is null where the mean size is within the margin. Agreement between methods doesn't show that they're right.", "quantities": [{"quantity": "the binding energy at the best place found, with the Fermi level at mid-gap unless a note says otherwise, in eV (positive for attraction)", "methods_and_checks": ["Plane-wave PAW DFT, on periodic arrays of dislocations 1 to 4 nm apart. r²SCAN relaxed the structures, and the other methods are single points. This kind of calculation missed its small check against measurements. In Si, r²SCAN binds neutral O 44% and neutral B 90% more strongly than measured, and neutral Au 53% more weakly, though measurements average over sites. A weaker check of sites, mostly against images of nitride alloys, passed with 9 of 10: in eight cases in GaN, AlN and diamond (four from one experiment) r²SCAN puts the solute on the observed side of the core, as its size alone would, and in GaN it picks the dislocation that gathers more Al, but not the one that gathers more Mg. Binding energies in other hosts, and the charge levels, are unchecked."], "members": [{"member": "Si", "note": "Its charge is +1 at the core and +1 in the perfect crystal. Its record lists doubts.", "r²SCAN": 0.1, "HSE06": 0.07, "dielectric-dependent r²SCAN hybrid": 0.08}, {"member": "Ge", "note": "Its charge is −1 at the core and +1 in the perfect crystal. Its Fermi level is 48% of the way up the gap. In r²SCAN the clean cell would itself take up charge at that Fermi level, so the neutral line isn't the true reference there. Its record lists other doubts.", "r²SCAN": 0.81, "HSE06": 0.58, "dielectric-dependent r²SCAN hybrid": 0.73}], "agreement": {"margin": 0.03, "all methods": {"on_each_member's_sign": {"agree": 2, "disagree": 0}, "on_each_pair's_order": {"agree": 1, "disagree": 0}}, "HSE06 against r²SCAN": {"on_each_member's_sign": {"agree": 2, "disagree": 0}, "on_each_pair's_order": {"agree": 1, "disagree": 0}, "mean_difference": -0.13, "mean_absolute_difference_as_percent_of_the_mean_size": 28.6, "mean_absolute_difference_in_changes_between_members_as_percent_of_their_mean_size": 28.2}, "dielectric-dependent r²SCAN hybrid against r²SCAN": {"on_each_member's_sign": {"agree": 2, "disagree": 0}, "on_each_pair's_order": {"agree": 1, "disagree": 0}, "mean_difference": -0.05, "mean_absolute_difference_as_percent_of_the_mean_size": 11.0, "mean_absolute_difference_in_changes_between_members_as_percent_of_their_mean_size": 8.5}}}]}